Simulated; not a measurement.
{"formula": "Mn", "space_group": "Im-3m", "property": "magnetic moments under pressure", "method": {"name": "r²SCAN, from cells of slightly less and more volume with the shape and atoms relaxed, at 0 K", "program": "dft", "known_error": "In our tests of r²SCAN on three strongly magnetic metals, the net moment's fall with pressure was within 12% of the measured one in two of them, but three times too small in YFe₂, and in 29 crystals whose d ln m/d ln V was 1 or more, another meta-GGA found no magnetic order in half, and typically differed by a factor of two in the rest."}, "notes": ["r²SCAN can give V, Cr or Mn moments that are too large, or that the real metal lacks, and may then make it far too soft. In one test, on ten metals in which a third or more of the atoms were of those elements and had at least 1 μB, three bulk moduli were 24 to 43% below the measured ones, and the rest within 18%.", "The remaining notes are on the crystal's structure and ground state.", "r²SCAN can give a metal moments that are too large, or that the real one lacks, and can choose the wrong order.", "r²SCAN's large moments on Mn made several metals' volumes over 5% too large in our tests."], "values": {"log_moment_slope_with_log_volume": 0.56, "hydrostatic_bulk_modulus_GPa": 80.8}, "measured": ["Measured on Mn (I-43m): bulk modulus 119 GPa (298 K).", "Measured on Mn (I-43m): bulk modulus 123.56 GPa (298 K).", "Measured on Mn (cubic, I-43m): bulk modulus 125 GPa (293 K, adiabatic)."], "structure": {"cell": {"a": 3.103}, "sites": [["Mn", "2a", 0, 0, 0]], "relaxed_in": "r²SCAN", "starting_structure": "a calculated one from the Alexandria database"}, "ground_state": {"method": "r²SCAN", "program": "dft", "energy_above_hull_meV_per_atom": 0, "magnetic_order": "antiferromagnetic"}, "notes_on_the_results": {"notes": ["With 2% less and more volume (steps of 0.02 in ln V), and the shape and atoms relaxed, in the same magnetic order, the pressure changes by +1.68 and −1.55 GPa, which is a bulk modulus of 80.8 GPa.", "The integral of the spin density's size, which is 4.05 μB per atom, changes by −1.15% when squeezed and by +1.11% when stretched, so d ln m/d ln V is 0.56.", "The remaining notes are on the crystal's structure and ground state.", "The crystal's relaxation began in space group P6_3/mmc with 6 atoms in the primitive cell, and didn't keep that symmetry, though it ended within 0.03 Å of some that it had lacked."]}, "run_times": {"this_property": ["r²SCAN relaxation in a fixed cell, 6 runs (12 atoms, 486 k-points, spin-polarised, 1 step): 7 to 37 s each on 16 vCPUs, summing to 2.4 min."]}}